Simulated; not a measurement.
{"reaction": "[WO₃(OH)]⁻ + 2 H₂O + H⁺ + e⁻ ⇌ [WO(OH)₄(H₂O)]⁻", "what": "Reduction of W(VI) with only water's ligands, at a net charge of −1, to W(V), with a proton for each electron", "about": "An equilibrium in water at 25 °C and infinite dilution, of the sort that decides what wet etches, cleans and polishes dissolve and keep in solution. A complex here has one central atom, and is given in its lowest form found, with whatever number of bound waters that has. Ions and ligands are crossed to fill series, so many of these species would really precipitate, polymerise or react further, or form too slowly to be seen, and none of that is considered.", "series": ["Reduction of M(VI) with only water's ligands, at a net charge of −1, to M(V), with a proton for each electron", "Reduction of W(VI) with only water's ligands, at a net charge of q, to W(V), with a proton for each electron"], "method": {"solvent": "There are two models of the water, both inside a continuum. The fuller one gives each solute 12 explicit outer waters, beyond any that are bound to its centre. The other has no outer waters. The continuum has no hydrogen bonds, and hydrates small or highly charged ions too weakly, so without outer waters a reaction that neutralises charge is often too favourable by many powers of ten.", "structures": "The learned potential OrbMol-v2, with a cheap continuum and corrections from DFT, searched the number of bound waters, the donors, the protons' places, the shape and the conformation. The lowest forms were then relaxed in B3LYP-D4 by PySCF, in C-PCM water with SMD's radii, with def2-SVP on H to F, def2-TZVP on heavier atoms (less the main groups' f functions), and diffuse functions on N, chalcogens and halogens. They were ranked by their free energy in ωB97M-V, the main method, less 8 kJ/mol for each bound water, which is our estimate of its gain from outer waters. The lowest was given outer waters, as were any close second and any likely form with one or two more bound waters, which may last only among outer ones. The lowest of those was then taken, by that method and the potential's vibrations, or by DFT's own where those were in doubt. It's used in every method. The model with no outer waters uses the form from which that cluster was begun, which needn't be its own lowest. Except under its clusters, a species is described below as it is with no outer waters.", "outer_waters": "The learned potential searched about 250 arrangements of the outer waters on that form, and B3LYP-D4 relaxed the whole of the likeliest cluster in which the solute keeps its protons and ligands. Its vibrations are from one-sided differences of DFT's forces, less the potential's estimate of their anharmonic error. A solute X has the chemical potential of X(H₂O)₁₂, less that of (H₂O)₁₂ at a twelfth of the liquid's concentration. One minimum so stands for the liquid's many arrangements. Bound waters may come off as it relaxes, which leaves more than 12 outer ones, and those further ones are subtracted at water's own chemical potential. The solute's conformation isn't searched again among the waters, so it may keep an inner hydrogen bond that they would really open. A free ligand, or an ion with only water's ligands, usually has the mean of two or three independent searches. Any CCSD(T) value with outer waters is ωB97M-V's, plus what CCSD(T) changes in the reaction without them, in which each proton is for this counted as H₃O⁺ less H₂O. There is none if a species has another form among the waters.", "free_energies": "All methods share the terms for nuclear motion: a rigid rotor with B3LYP-D4's unscaled harmonic vibrations, from differences of its forces, with Grimme's free-rotor entropy for modes under about 100 cm⁻¹. Small imaginary wavenumbers, which waters' nearly free turns often give, count as real. The terms include the spin's multiplicity and the symmetry number, which for a complex and its clusters is that of its donors on the nearest ideal polyhedron, halved if it's chiral and its ligand isn't. A linear complex has the whole molecule's, if that is larger. Other forms, conformers and orbital degeneracy aren't counted. Solutes are at 1 mol/L, and water is the pure liquid.", "stand_ins": "So it searched again, with a closed-shell element standing in for the centre, for the forms and outer waters of [WO₃(OH)]⁻, and for the forms and outer waters of [WO(OH)₄(H₂O)]⁻. DFT relaxed both results with the real element, and the second was taken if it was clearly lower or a new form.", "energies": "Final energies are single points by PySCF, in the def2-TZVPD basis with density fitting, in SMD's continuum of water at 25 °C, with SMD18's radii for Br and I and at least 2 Å for each metal. Elements past Kr have def2's scalar-relativistic core potentials, and there is no other relativity, no spin–orbit coupling and no counterpoise correction. The second continuum is C-PCM, with 1.2 times the van der Waals radii (1.32 Å for H, and at least 2.4 Å for metals) and no surface tensions. The values in a vacuum are on the same structures. There most ions with two or more negative charges don't bind their last electrons, which only the basis holds in. Open shells are unrestricted. Several fillings of the centre's open shell were tried where its levels lie close.", "water": "With outer waters, a water molecule's chemical potential is the step from (H₂O)₁₂ to (H₂O)₁₃, by the means of about 16 searches of each. Without them, it's that of one molecule in the continuum, at 55.34 mol/L.", "electrons": "The electron is at the standard hydrogen electrode, with H₂ gas at 1 bar calculated in the same method.", "properties": "Charges, spins and Wiberg's bond orders are of ωB97M-V's orbitals in SMD, in intrinsic atomic orbitals that are built on the free atoms' Hartree–Fock orbitals. The frontier levels are that calculation's too, where the lowest empty one is often a diffuse state, and the dipole is about the centre of mass.", "tests": "Of 464 species that were searched again with twice the starts, 13 came out over 14 kJ/mol lower with outer waters, which is 2.5 powers of ten in a constant, and 13 as much higher. The largest fall was 25 kJ/mol. Of 925 searches of outer waters on ions that had several, 1 ended over 25 kJ/mol above their middle one, or the lower of two. Such a stray is left out, but wouldn't be noticed in a complex with a ligand, which nearly always has only one. In 189 reactions with no outer waters, ωB97M-V/def2-QZVPPD was 2.9 kJ/mol from the main method on average (4.2% of their free energies' mean size). In 189 reactions with no outer waters, ωB97M-V by Psi4 was 0.9 kJ/mol from the main method on average (1.3% of their free energies' mean size).", "runs": "The runs below include those on rival forms, whose warnings needn't apply to the forms that are used."}, "results": [{"model": "with 12 outer waters", "equation": "[WO₃(OH)]⁻ + 2 H₂O + H⁺ + e⁻ ⇌ [WO(OH)₄(H₂O)]⁻", "known_error": "Against 76 potentials that were measured, or follow from measured constants, ωB97M-V's values with 12 outer waters were 0.20 V off on average (34% of their mean size), with a mean error of +0.12. The other methods' average misses were: PBE0-D3(BJ) 0.19, r²SCAN-D4 0.31, CCSD(T) 0.08 (on 12). Between like-charged cases that differ only in the ion or the ligand, the 104 changes were off by 35% of their measured mean size, and 96% of the 83 of 0.2 V or more had the right sign. Within one oxidation state, the 46 changes were off by 14% of their measured mean size, and 100% of the 35 of 0.2 V or more had the right sign. The check of ωB97M-V, whose marks were 0.3 V, 50% and 85%, was passed. For the 6 with this case's charges, the mean error was +0.17, with a standard deviation of 0.39. For the 47 with only water's ligands, the mean error was +0.14, with a standard deviation of 0.27. Too few have this ion to give an error for those.", "scatter": "Independent searches of one solute's outer waters scatter by about 6 kJ/mol, which here is a standard deviation of about 0.06 in the value.", "standard potential against the hydrogen electrode, in V": {"ωB97M-V": -0.41, "PBE0-D3(BJ)": -0.76, "r²SCAN-D4": -0.85}, "agreement": "The 3 methods agree in sign, and span 0.44, or 107% of ωB97M-V's value. They share the structures and the model of the water, whose errors aren't in that spread."}, {"model": "with no outer waters", "equation": "[WO₃(OH)]⁻ + 2 H₂O + H⁺ + e⁻ ⇌ [WO(OH)₄(H₂O)]⁻", "known_error": "Against 76 potentials that were measured, or follow from measured constants, ωB97M-V's values with no outer waters were 0.47 V off on average (83% of their mean size), with a mean error of +0.43. The other methods' average misses were: PBE0-D3(BJ) 0.36, r²SCAN-D4 0.27, LC-ωPBE-D3(BJ) 0.44, CCSD(T) 0.29 (on 12). Between like-charged cases that differ only in the ion or the ligand, the 104 changes were off by 29% of their measured mean size, and 99% of the 83 of 0.2 V or more had the right sign. Within one oxidation state, the 46 changes were off by 18% of their measured mean size, and 100% of the 35 of 0.2 V or more had the right sign. The check of ωB97M-V, whose marks were 0.3 V, 50% and 85%, was missed. For the 6 with this case's charges, the mean error was +0.29, with a standard deviation of 0.45. For the 47 with only water's ligands, the mean error was +0.43, with a standard deviation of 0.37. Too few have this ion to give an error for those.", "standard potential against the hydrogen electrode, in V": {"ωB97M-V": -0.64, "PBE0-D3(BJ)": -0.85, "r²SCAN-D4": -1.0, "LC-ωPBE-D3(BJ)": -0.61}, "agreement": "The 4 methods agree in sign, and span 0.39, or 61% of ωB97M-V's value. They share the structures and the model of the water, whose errors aren't in that spread.", "in_another_continuum": {"ωB97M-V in C-PCM": -0.54}}], "change_per_unit_of_pH_V": -0.059, "free_energy's_parts_kJ_per_mol, with H₂ as the reductant": {"ωB97M-V energy in a vacuum": -42.0, "ωB97M-V SMD solvation": 21.0, "B3LYP-D4 nuclear motion, with spin and symmetry": 83.2, "total with no outer waters": 62.2, "ωB97M-V change to the model with outer waters": -22.8, "total with 12 outer waters": 39.4}, "second_search": {"about": "The species were searched again, with twice the starts and other random numbers, and their outer waters once more. The record's other values are the first search's.", "equation": "[WO₃(OH)]⁻ + H₂O + H⁺ + e⁻ ⇌ [WO(OH)₄]⁻", "ωB97M-V's standard potential against the hydrogen electrode, in V": {"with 12 outer waters": -0.33, "with no outer waters": -0.48}, "ωB97M-V_free_energy_above_the_first_search's_form_with_no_outer_waters_kJ_per_mol": {"[WO₃(OH)]⁻": 0.2, "[WO(OH)₄(H₂O)]⁻": -15.8}}, "species": [{"species": "[WO₃(OH)]⁻", "spin": "singlet", "coordination_number": 4, "shape": "tetrahedral", "bonds_to_the_centre": [{"donor": "O", "B3LYP-D4_lengths_Å": [1.763, 1.764, 1.764], "ωB97M-V_bond_orders": [1.48, 1.46, 1.46]}, {"donor": "OH", "B3LYP-D4_lengths_Å": [1.92], "ωB97M-V_bond_orders": [0.77]}], "ωB97M-V_charges_e": {"W": 2.06, "O, on average": -0.88, "OH": -0.44}, "most_positive_proton": {"on": "O", "ωB97M-V_charge_e": 0.421, "B3LYP-D4_bond_length_Å": 0.972}, "ωB97M-V_levels_eV": {"highest filled": -10.281, "lowest empty": 0.87}, "ωB97M-V_dipole_D": 5.67, "ωB97M-V_SMD_solvation_energy_kJ_per_mol": -296.2, "B3LYP-D4_zero_point_energy_kJ_per_mol": 54.7, "symmetry_number": 3, "searched": {"relaxations by the learned potential": 528, "constitutions ranked by DFT": 26, "forms that DFT began to relax": 17}, "other_forms": [{"form": "[WO₂(OH)₃]⁻", "spin": "singlet", "shape": "trigonal bipyramidal", "donors": {"O": 2, "OH": 3}, "free_energy_above_it_with_no_outer_waters_kJ_per_mol": {"ωB97M-V": 18.7, "PBE0-D3(BJ)": 23.8, "r²SCAN-D4": 16.5, "LC-ωPBE-D3(BJ)": 19.2}}, {"form": "[WO₂(OH)₃(H₂O)]⁻", "spin": "singlet", "shape": "octahedral", "donors": {"O": 2, "OH": 3, "H₂O": 1}, "free_energy_above_it_with_no_outer_waters_kJ_per_mol": {"ωB97M-V": 30.1, "PBE0-D3(BJ)": 40.4, "r²SCAN-D4": 26.9, "LC-ωPBE-D3(BJ)": 34.2}}], "B3LYP-D4_harmonic_wavenumbers_cm⁻¹": "135 210 213 266 305 307 616 686 845 848 950 3773", "B3LYP-D4_atoms_Å": "W 0.000 0.000 0.000; O 1.142 -1.343 -0.068; O -0.997 -0.149 1.446; O -1.177 -0.019 -1.516; O 0.917 1.505 0.071; H -0.799 0.064 -2.407", "forms_compared_with_outer_waters": {"about": "Each is from its own search, and as DFT left it. Their free energies are by ωB97M-V and the learned potential's vibrations, and are unsure by about 10 kJ/mol. ", "forms": [{"form": "[WO₃(OH)]⁻", "spin": "singlet", "shape": "tetrahedral", "donors": {"O": 3, "OH": 1}, "free_energy_kJ_per_mol": 0}, {"form": "[WO₂(OH)₃(H₂O)]⁻", "spin": "singlet", "shape": "octahedral", "donors": {"O": 2, "OH": 3, "H₂O": 1}, "free_energy_kJ_per_mol": 12}]}, "its_clusters_with_outer_waters": [{"hydrogen_bonds_given_to_the_outer_waters": 1, "hydrogen_bonds_taken_from_them": 6, "ωB97M-V_charge_on_them_e": -0.22, "B3LYP-D4_bonds_to_the_centre_Å": {"O": [1.767, 1.769, 1.77], "OH": [1.892]}, "ωB97M-V_chemical_potential_less_that_with_no_outer_waters_kJ_per_mol": 5.7}, {"hydrogen_bonds_given_to_the_outer_waters": 1, "hydrogen_bonds_taken_from_them": 7, "ωB97M-V_charge_on_them_e": -0.25, "B3LYP-D4_bonds_to_the_centre_Å": {"O": [1.768, 1.771, 1.773], "OH": [1.878]}, "ωB97M-V_chemical_potential_less_that_with_no_outer_waters_kJ_per_mol": -3.4}], "the_first_cluster's_B3LYP-D4_atoms_Å": "W 0.000 0.000 0.000; O 1.045 -1.396 -0.298; O -0.681 -0.098 1.631; O -1.428 0.056 -1.239; O 0.972 1.470 -0.128; H -1.318 -0.276 -2.194; O -3.932 -0.640 -0.335; H -4.622 -0.402 -0.973; H -3.078 -0.368 -0.748; O -2.836 3.304 0.728; H -3.063 2.452 1.185; H -3.367 3.981 1.175; O 0.333 -2.941 -2.594; H 0.702 -2.411 -1.855; H -0.310 -3.533 -2.142; O -0.162 3.605 1.240; H -1.128 3.517 1.039; H 0.272 2.886 0.723; O -1.396 -4.411 -0.960; H -1.474 -5.367 -1.100; H -0.750 -4.299 -0.210; O -3.293 0.892 1.918; H -2.363 0.580 1.940; H -3.682 0.368 1.183; O -1.095 -0.900 -3.631; H -0.594 -1.716 -3.355; H -1.927 -1.221 -4.010; O -1.660 -2.569 2.552; H -1.351 -1.673 2.295; H -2.361 -2.785 1.890; O 0.329 -3.777 1.032; H 0.679 -2.972 0.590; H -0.330 -3.417 1.673; O -3.470 -3.230 0.553; H -2.827 -3.645 -0.063; H -3.680 -2.352 0.164; O 0.708 6.095 0.451; H 0.401 5.203 0.746; H 0.740 6.623 1.262; O 0.042 2.672 3.836; H -0.023 3.036 2.920; H 0.259 3.437 4.388"}, {"species": "[WO(OH)₄(H₂O)]⁻", "spin": "doublet", "spins_tried": ["doublet"], "ωB97M-V_⟨S²⟩": 0.754, "coordination_number": 6, "shape": "distorted octahedral", "opposite_each_other": ["H₂O and O", "OH and OH", "OH and OH"], "bonds_to_the_centre": [{"donor": "O", "B3LYP-D4_lengths_Å": [1.738], "ωB97M-V_bond_orders": [1.66]}, {"donor": "OH", "B3LYP-D4_lengths_Å": [2.0, 2.0, 2.002, 2.002], "ωB97M-V_bond_orders": [0.65, 0.65, 0.64, 0.65]}, {"donor": "H₂O", "B3LYP-D4_lengths_Å": [2.674], "ωB97M-V_bond_orders": [0.1]}], "ωB97M-V_charges_e": {"W": 1.89, "OH, on average": -0.54, "H₂O": 0.06, "O": -0.78}, "ωB97M-V_spin_on_the_centre": 0.96, "most_positive_proton": {"on": "O", "ωB97M-V_charge_e": 0.415, "B3LYP-D4_bond_length_Å": 0.97}, "ωB97M-V_levels_eV": {"highest filled": -7.235, "lowest empty": 0.803}, "ωB97M-V_dipole_D": 8.42, "ωB97M-V_SMD_solvation_energy_kJ_per_mol": -336.9, "B3LYP-D4_zero_point_energy_kJ_per_mol": 206.3, "symmetry_number": 4, "searched": {"relaxations by the learned potential": 528, "constitutions ranked by DFT": 29, "forms that DFT began to relax": 13}, "other_forms": [{"form": "[WO(OH)₄]⁻", "spin": "doublet", "shape": "square pyramidal", "donors": {"OH": 4, "O": 1}, "free_energy_above_it_with_no_outer_waters_kJ_per_mol": {"ωB97M-V": -15.8, "PBE0-D3(BJ)": -20.9, "r²SCAN-D4": -16.1, "LC-ωPBE-D3(BJ)": -19.0}}], "B3LYP-D4_harmonic_wavenumbers_cm⁻¹": "72 80 113 125 168 204 213 221 229 267 270 299 326 341 346 368 383 509 516 532 588 739 765 771 872 914 1579 3761 3766 3770 3772 3773 3839", "B3LYP-D4_atoms_Å": "W 0.000 0.000 0.000; O -0.615 1.216 1.464; O -0.747 2.225 -1.283; O 1.664 1.110 -0.047; O 0.481 -1.448 0.833; O -1.946 -0.289 -0.369; O 0.434 -0.391 -1.915; H -1.568 1.166 1.639; H -0.419 2.153 -2.193; H -1.712 2.185 -1.372; H 1.731 1.743 0.684; H -2.170 -0.674 -1.230; H -0.274 -0.788 -2.445", "forms_compared_with_outer_waters": {"about": "Each is from its own search, and as DFT left it. Their free energies are by ωB97M-V and the learned potential's vibrations, and are unsure by about 10 kJ/mol. ", "forms": [{"form": "[WO(OH)₄(H₂O)]⁻", "spin": "doublet", "shape": "octahedral", "donors": {"OH": 4, "H₂O": 1, "O": 1}, "free_energy_kJ_per_mol": 0}, {"form": "[WO(OH)₄]⁻", "spin": "doublet", "shape": "square pyramidal", "donors": {"OH": 4, "O": 1}, "free_energy_kJ_per_mol": 5}]}, "its_clusters_with_outer_waters": [{"hydrogen_bonds_given_to_the_outer_waters": 6, "hydrogen_bonds_taken_from_them": 8, "ωB97M-V_charge_on_them_e": -0.31, "B3LYP-D4_bonds_to_the_centre_Å": {"O": [1.747], "OH": [1.989, 1.997, 2.012, 2.03], "H₂O": [2.545]}, "ωB97M-V_chemical_potential_less_that_with_no_outer_waters_kJ_per_mol": -1.8}, {"hydrogen_bonds_given_to_the_outer_waters": 6, "hydrogen_bonds_taken_from_them": 9, "ωB97M-V_charge_on_them_e": -0.35, "B3LYP-D4_bonds_to_the_centre_Å": {"O": [1.746], "OH": [1.984, 1.996, 2.022, 2.028], "H₂O": [2.519]}, "ωB97M-V_chemical_potential_less_that_with_no_outer_waters_kJ_per_mol": -5.3}], "the_first_cluster's_B3LYP-D4_atoms_Å": "W 0.000 0.000 0.000; O -0.338 0.384 1.922; O -1.333 2.167 -0.074; O 1.414 1.410 0.017; O 0.934 -1.474 0.076; O -1.889 -0.736 -0.095; O -0.084 0.318 -1.985; H -1.196 0.155 2.334; H -1.278 2.533 -0.988; H -2.280 1.979 0.109; H 1.578 1.793 0.900; H -2.116 -1.072 -0.989; H -0.730 -0.251 -2.443; O -0.043 -3.504 -1.621; H 0.338 -2.838 -1.006; H -0.437 -4.174 -1.041; O 1.804 3.569 -1.627; H 1.706 2.779 -1.036; H 1.671 4.344 -1.035; O 0.205 -3.400 2.052; H -0.758 -3.209 2.023; H 0.571 -2.762 1.408; O -1.913 -1.800 -2.693; H -2.610 -2.217 -3.221; H -1.309 -2.527 -2.402; O -0.632 2.841 -2.663; H -0.425 1.871 -2.561; H 0.221 3.263 -2.391; O -0.467 4.201 1.548; H -0.835 3.482 0.974; H -1.231 4.607 1.985; O 1.239 2.364 2.847; H 0.712 3.130 2.536; H 0.636 1.600 2.656; O 1.292 5.713 0.102; H 0.604 5.245 0.637; H 0.814 6.415 -0.364; O -3.693 1.022 0.752; H -3.142 0.275 0.383; H -4.547 0.980 0.297; O -2.456 -2.545 1.796; H -3.165 -3.136 1.504; H -2.279 -1.930 1.029; O -2.881 -0.161 3.196; H -3.342 0.328 2.484; H -2.852 -1.082 2.855; O -1.386 3.511 -5.210; H -1.125 3.276 -4.285; H -2.252 3.935 -5.121"}], "run_times": ["a search by a learned potential (OrbMol-v2, with a cheap continuum), with single points by B3LYP-D4 in C-PCM water in PySCF, 3 runs (3 to 15 atoms): 18 to 216 s each on 8 vCPUs (AMD EPYC, Intel Xeon).", "relaxation of the likeliest forms by B3LYP-D4 in C-PCM water, in PySCF, 3 runs (3 to 9 atoms): 17 to 242 s each on 4 vCPUs (AMD EPYC).", "a search by a learned potential (OrbMol-v2, with a cheap continuum), with single points and forces by B3LYP-D4 in C-PCM water in PySCF, 2 runs (13 to 15 atoms): 215 to 277 s each on 8 vCPUs (Intel Xeon).", "relaxation of the likeliest forms by B3LYP-D4 in C-PCM water, in PySCF, 11 runs (10 to 13 atoms): 105 to 540 s each on 8 vCPUs (AMD EPYC, Intel Xeon).", "a search by a learned potential (OrbMol-v2, with a cheap continuum and a closed-shell stand-in for the centre), with single points by B3LYP-D4 in C-PCM water in PySCF, 2 runs (13 to 15 atoms): 76 to 132 s each on 8 vCPUs (AMD EPYC).", "a search by a learned potential (OrbMol-v2, with a cheap continuum and a closed-shell stand-in for the centre), with single points and forces by B3LYP-D4 in C-PCM water in PySCF, 2 runs (13 to 15 atoms): 145 to 191 s each on 8 vCPUs (AMD EPYC, Intel Xeon).", "vibrations by B3LYP-D4 in C-PCM water, in PySCF, 10 runs (2 to 12 atoms): 5 to 345 s each on 4 vCPUs (AMD EPYC).", "def2-TZVPD single points in PySCF, in four functionals in SMD water, and in ωB97M-V also in C-PCM and a vacuum, 20 runs (2 to 13 atoms): 5 to 408 s each on 4 vCPUs (AMD EPYC, Intel Xeon).", "a search for forms with more bound waters by a learned potential (OrbMol-v2, with a cheap continuum), with single points by B3LYP-D4 in C-PCM water in PySCF, 2 runs (15 atoms): 35 to 52 s each on 8 vCPUs (AMD EPYC).", "a search of outer waters by a learned potential (OrbMol-v2, with a cheap continuum), 12 runs (42 to 49 atoms): 516 to 1,286 s each on 32 vCPUs (AMD EPYC, Intel Xeon).", "relaxation with outer waters by B3LYP-D4 in C-PCM water, in PySCF, 24 runs (42 to 49 atoms): 523 to 2,090 s each on 16 vCPUs (AMD EPYC, Intel Xeon).", "a search of outer waters by a learned potential (OrbMol-v2, with a cheap continuum), with a closed-shell stand-in for the centre, 12 runs (42 to 49 atoms): 504 to 1,258 s each on 32 vCPUs (AMD EPYC, Intel Xeon).", "def2-TZVPD single points in PySCF, in three functionals in SMD water, 12 runs (42 to 49 atoms): 573 to 1,355 s each on 16 vCPUs (AMD EPYC, Intel Xeon).", "vibrations with outer waters by B3LYP-D4 in C-PCM water, in PySCF, 11 runs (42 to 49 atoms): 1,190 to 1,919 s each on 32 vCPUs (AMD EPYC, Intel Xeon).", "vibrations by B3LYP-D4 in C-PCM water, in PySCF, 2 runs (13 atoms): 160 to 185 s each on 16 vCPUs (AMD EPYC).", "a search by a learned potential (OrbMol-v2, with a cheap continuum), with single points by B3LYP-D4 in C-PCM water in PySCF, 2 runs (13 to 15 atoms): 60 to 128 s each on 16 vCPUs (AMD EPYC, Intel Xeon).", "a search by a learned potential (OrbMol-v2, with a cheap continuum), with single points and forces by B3LYP-D4 in C-PCM water in PySCF, 2 runs (13 to 15 atoms): 202 to 288 s each on 16 vCPUs (AMD EPYC, Intel Xeon).", "a search by a learned potential (OrbMol-v2, with a cheap continuum and a closed-shell stand-in for the centre), with single points by B3LYP-D4 in C-PCM water in PySCF, 2 runs (13 to 15 atoms): 53 to 112 s each on 16 vCPUs (AMD EPYC, Intel Xeon).", "a search by a learned potential (OrbMol-v2, with a cheap continuum and a closed-shell stand-in for the centre), with single points and forces by B3LYP-D4 in C-PCM water in PySCF, 2 runs (13 to 15 atoms): 163 to 226 s each on 16 vCPUs (AMD EPYC).", "relaxation by B3LYP-D4 in C-PCM water, in PySCF (2 atoms): 17 s on 4 vCPUs (AMD EPYC)."]}